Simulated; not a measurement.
{"material": "amorphous B₅₄C₄₆ at 1.868 g/cm³", "nominal_atomic_percent": {"B": 54.0, "C": 46.0}, "how_its_cells_were_made": "Learned potentials (NEPs) cooled 6 melts of about 100 atoms (starting temperature 2900 to 3400 K) at 6.3 to 7.5 K/ps, at the stated density. Of several coolings of each, the amorphous one of lowest energy was annealed by the learned potential PET-MAD. The amorphous ones were 6 from NEP89. VASP, in r²SCAN+rVV10 without spin, then relaxed each glass's atoms at 0 K. Springs hindered gas molecules from forming while it was hot. The density is an input. So fast a quench leaves far more dangling bonds than a real film has, and the composition may really crystallise or unmix.", "cell": "Number 4 of 6. One cell's values scatter about the glass's.", "atoms_in_the_cell": {"B": 54, "C": 46}, "structure": {"method": "A learned potential's quench, last relaxed in r²SCAN+rVV10 by our DFT code.", "cubic_cell_side_angstrom": 10.033, "positions_angstrom": {"B": [[5.76, 8.73, 0.96], [2.61, 2.41, 3.94], [3.11, 1.37, 7.37], [3.19, 4.93, 3.21], [9.49, 0.07, 2.87], [7.32, 6.52, 7.3], [5.24, 0.28, 2.93], [1.86, 9.55, 6.43], [5.45, 5.59, 4.74], [3.85, 1.25, 3.93], [1.65, 3.45, 6.83], [6.72, 2.15, 4.38], [7.04, 4.13, 5.65], [6.47, 4.63, 7.36], [4.84, 5.73, 6.75], [7.86, 8.31, 9.19], [7.96, 6.32, 5.24], [4.17, 9.16, 8.27], [0.42, 5.76, 5.23], [0.07, 7.65, 5.88], [3.36, 8.31, 0.62], [7.39, 0.77, 1.13], [1.92, 9.08, 8.28], [3.32, 6.55, 4.95], [0.91, 1.57, 8.84], [1.14, 5.51, 2.64], [9.88, 6.86, 0.49], [0.56, 1.92, 6.77], [0.52, 9.08, 0.11], [9.32, 3.11, 4.94], [4.93, 7.11, 2.84], [1.35, 7.36, 1.19], [2.4, 3.94, 4.58], [7.17, 8.71, 2.91], [5.32, 7.26, 8.9], [1.4, 3.94, 1.43], [9.31, 4.55, 6.99], [8.67, 2.79, 9.41], [1.46, 6.64, 9.67], [5.47, 2.14, 7.96], [0.53, 3.4, 3.78], [2.79, 5.9, 0.67], [2.19, 6.53, 7.24], [0.08, 9.61, 7.49], [3.35, 8.77, 3.88], [2.16, 9.66, 2.49], [9.83, 1.97, 1.2], [4.66, 1.49, 5.41], [0.84, 9.87, 4.89], [9.45, 7.34, 3.26], [4.24, 3.52, 6.2], [4.15, 6.76, 0.18], [0.51, 4.15, 0.01], [8.84, 9.19, 1.44]], "C": [[5.47, 4.45, 5.89], [5.87, 0.98, 8.97], [3.07, 9.85, 7.42], [8.88, 0.85, 1.67], [5.51, 9.68, 8.87], [1.41, 1.81, 3.2], [8.23, 7.74, 7.78], [0.73, 6.08, 6.81], [1.18, 4.9, 4.1], [5.81, 6.42, 7.69], [4.43, 2.05, 6.77], [9.35, 6.72, 4.72], [2.22, 7.5, 8.48], [3.68, 9.97, 3.1], [6.31, 7.51, 3.51], [2.49, 4.95, 1.85], [2.57, 7.83, 4.66], [6.38, 3.35, 8.27], [0.96, 0.37, 3.39], [0.03, 2.6, 9.73], [10.0, 3.27, 6.38], [4.26, 5.92, 3.77], [3.61, 7.88, 9.07], [5.52, 1.34, 4.1], [0.05, 5.49, 7.93], [4.61, 7.73, 1.43], [8.75, 8.71, 2.96], [0.78, 10.0, 8.92], [0.24, 6.64, 2.12], [6.38, 9.79, 1.95], [2.87, 4.24, 6.09], [1.46, 8.45, 5.42], [7.76, 3.01, 4.86], [7.91, 5.18, 6.51], [0.31, 5.55, 9.35], [9.32, 8.29, 7.13], [6.62, 6.61, 4.53], [6.91, 1.49, 9.84], [1.85, 2.24, 7.74], [7.23, 2.82, 9.3], [9.08, 8.3, 0.23], [1.93, 8.83, 1.2], [6.25, 8.49, 9.5], [0.83, 2.68, 2.18], [3.27, 5.79, 6.4], [0.51, 0.48, 6.23]]}}, "density": {"method": "It's an input.", "g_per_cm3": 1.87}, "pressure": {"method": "The static pressure at that density, in r²SCAN+rVV10 by our DFT code.", "known_error": "It was within 1.5 GPa of VASP's in 19 films. It depends on the quench, and isn't a prediction of a deposited film's stress.", "gpa": -5.8}, "thermal_conductivity": {"method": "Calculated by the harmonic theory of Allen and Feldman, in r²SCAN+rVV10 without spin, by our plane-wave PAW DFT code. That relaxed the cell's atoms again at its volume, to 0.003 eV/Å, and found its force constants by perturbation theory, at 500 eV and the k-point (¼, ¼, ¼). They were interpolated to 4×4×4 wavevectors. The long-ranged forces of the Born charges are left out in this cell, where the filled and empty levels at that k-point, which may be a defect's, lie within 0.5 eV, and the levels there are smeared by 0.05 eV. A mode's diffusivity sums its couplings to the others by the heat flux, and we gave that sum's delta function a Gaussian's standard deviation of 2.2 meV, which is four spacings of the lower half of the modes. The modes have Bose–Einstein statistics, and the structure is frozen at every temperature. Anharmonicity, the long free paths of sound waves, any electrons' heat and a film's interfaces are left out.", "known_error": "It failed its check, and can read far too low. For 17 films of silicon nitride, silicon and carbon at room temperature, it gave a median 0.7 of the measured value, and 0.4 to 1.0 for eight in ten. It told them apart no better than one constant does. Hydrogenated silicon came out at a third of the measured value, and a bulk diamond-like carbon at under a tenth. Three carbon films read 0.8 to 1.5 at room temperature, and 0.4 to 0.9 at 100 K.", "cautions": ["Some of these results are doubtful; see the notes after them."], "at_300_k_w_per_m_k": 1.48, "along_x_y_and_z_at_300_k_w_per_m_k": [1.53, 1.47, 1.43], "by_temperature_w_per_m_k": {"100 K": 0.403, "150 K": 0.72, "200 K": 1.02, "250 K": 1.27, "300 K": 1.48, "400 K": 1.76, "500 K": 1.94, "600 K": 2.06}, "notes_on_the_results": {"cautions": ["In this cell, halving or doubling the Gaussian changes the value at 100 K by 17%."]}}, "notes_on_the_results": {"remarks": ["The cells that count have small voids, as 2% of their volume lies over 2.5 Å from any atom."]}, "run_times": ["r²SCAN+rVV10 relaxation, perturbation theory and Allen–Feldman sums in our DFT code (100 atoms): 326 s on 16 vCPUs (AMD EPYC)."]}